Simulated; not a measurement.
{"formula": "MoSe2", "space_group": "P6_3/mmc", "property": "the elastic constants, and the bulk, shear and Young's moduli", "method": {"name": "small strains, starting from the crystal as relaxed in OFR2", "program": "VASP 6.6.1", "run_in": "OFR2", "as_run": ["VASP strained the relaxed crystal, in OFR2."], "by_quantity": ["bulk modulus: OFR2, Hill's mean"], "in_general": "The cell is strained slightly along each independent direction, its atoms are relaxed, and the elastic constants are read from the stresses, in the ground state's own method and magnetic order. The moduli are Hill's means for a dense polycrystal at 0 K. They say how a perfect crystal gives at first, and nothing of when it yields or breaks. Our DFT code, VASP or ABINIT gives the forces and stresses, and our own scripts fit the constants to them. Outside our DFT code they also relax the atoms, and they correct VASP's stress for its cutoff."}, "notes": ["VASP strained the relaxed crystal, in OFR2."], "caution": "Some of these results are doubtful; see the notes after them.", "structure": {"cell": {"a": 3.294, "c": 13.275}, "sites": [["Mo", "2c", "1/3", "2/3", 0.25], ["Se", "4f", "1/3", "2/3", 0.6251]], "relaxed_in": "OFR2", "starting_structure": "a calculated one from the Materials Project"}, "values": {"bulk_modulus_in_GPa": 40, "shear_modulus_in_GPa": 29, "Young's_modulus_in_GPa": 70}, "notes_on_the_results": {"notes": ["Elastic constants in GPa (atoms relaxed under strains of about 1%, x along a and y in the plane of a and b): C₁₁ = 177, C₁₂ = 43.3, C₁₃ = 7.3, C₃₃ = 28.1, C₄₄ = 11.0.", "A polycrystal, by Hill's mean: bulk modulus 40.0 GPa, shear modulus 29.0 GPa, Young's modulus 70.1 GPa, Poisson's ratio 0.21. The crystal is so anisotropic that the mean is only a rough guide, since Reuss's and Voigt's bounds put the bulk modulus between 24.6 and 55.3 GPa and the shear modulus between 18.7 and 39.3 GPa."]}, "run_times": {"this_calculation": ["The learned potential PET-OMat, finite-difference Hessian to precondition DFT's relaxation, 5 runs (6 atoms): 10 to 11 s each on 4 vCPUs (AMD EPYC), summing to 53 s.", "VASP, OFR2 relaxation in a fixed cell for the elastic constants, 3 runs (6 atoms, 243 k-points): from 96 s (1 step) to 3.0 min (3 steps) on 4 vCPUs (AMD EPYC), summing to 7.3 min.", "VASP, OFR2 relaxation in a fixed cell for the elastic constants, 2 runs (6 atoms, 243 k-points, 3 steps): 2.9 to 3.0 min each on 16 vCPUs (AMD EPYC).", "Together these used 2.1 vCPU-hours."]}}